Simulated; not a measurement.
{"formula": "Na2LiMn(CO3)(PO4)", "space_group": "P2_1/m", "property": "effective masses", "method": {"name": "r²SCAN+U without spin–orbit coupling or phonons, as the bare bands' conductivity masses, averaged over each edge's carriers at 300 K", "program": "The DFT code and BoltzTraP2 26.3.1"}, "notes": ["A carrier's mass is the harmonic mean over directions.", "The distance to the next band is the least at one k-point, among the states within 0.1 eV of the edge.", "The masses are averaged over magnetic domains.", "The moments are held in their order, which a real crystal may have lost at 300 K. Another order, even of nearly the same energy, can halve or double a heavy mass.", "Values are capped at 50 mₑ. A heavier mass is only rough, and the interpolation's noise can make it far too light.", "These masses can depend strongly on the U, and with the same U two codes differed by a quarter in one of our tests. Real carriers in such a crystal may hop as small polarons, which are left out.", "The remaining notes are on the crystal's structure and ground state.", "In our tests on oxides of divalent Mn or Ni, the gap in r²SCAN with a U was mostly too narrow, by up to 1.8 eV.", "r²SCAN+U can choose the wrong magnetic order, or give one to a crystal that really has none."], "caution": "Some of these results are doubtful; see the notes after them.", "values": {"electron_mass_mₑ": 0.59, "electron_masses_by_direction_mₑ": {"at 14° from a": 0.56, "along b": 0.6, "at 14° from the normal to the ab plane": 0.62}, "electron_density_of_states_mass_mₑ": 0.59, "effective_density_of_conduction_states_at_300_K_per_cm3": 1.1e+19, "distance_to_the_next_conduction_band_of_its_spin_eV": 0.94, "hole_mass_mₑ": 50, "hole_masses_by_direction_mₑ": {"at 9° from the normal to the ab plane": 31, "along b": 45, "at 9° from a": "over 50"}, "hole_density_of_states_mass_mₑ": 17, "effective_density_of_valence_states_at_300_K_per_cm3": 1.8e+21, "distance_to_the_next_valence_band_of_its_spin_eV": 0.0}, "structure": {"cell": {"a": 5.16, "b": 6.767, "c": 8.788, "beta": 93.99}, "sites": [["Na", "4f", 0.2154, 0.0063, 0.2484], ["Li", "2e", 0.3773, 0.25, 0.8754], ["Mn", "2e", 0.7038, 0.25, 0.3628], ["C", "2e", 0.7306, 0.25, 0.0581], ["P", "2e", 0.2157, 0.25, 0.5918], ["O", "2e", 0.3195, 0.25, 0.4321], ["O", "2e", 0.4941, 0.25, 0.0993], ["O", "2e", 0.7679, 0.25, 0.9154], ["O", "2e", 0.9152, 0.25, 0.574], ["O", "2e", 0.9213, 0.25, 0.16], ["O", "4f", 0.3106, 0.0692, 0.6877]], "relaxed_in": "r²SCAN+U (U = 1.7 eV on Mn)", "starting_structure": "a calculated one from the Materials Project"}, "ground_state": {"method": "r²SCAN+U", "program": "dft", "energy_above_hull_meV_per_atom": 30, "magnetic_order": "antiferromagnetic"}, "notes_on_the_results": {"notes": ["Holes: 31.1 mₑ at 9° from the normal to the ab plane, 44.8 along b and 170 at 9° from a, with a harmonic mean of 49.7. Their density-of-states mass, with all bands and valleys, is 17.2 mₑ. At the edge's own wavevector, the next band of its spin lies 0.06 eV lower. Among the states within 0.1 eV of the edge, that vertical distance falls to zero.", "The magnetic cell is twice as large as the crystal's primitive cell. That folds the bands, so the next band can be the same one, brought from another wavevector.", "The remaining notes are on the crystal's structure and ground state.", "Another structure of this formula, one from the Materials Project in space group P1, lies 7 meV per atom below the crystal."], "on_the_method": {"known_error": "We have no test on magnets or on bands as narrow as its holes', whose masses depend strongly on the functional and the U, and whose real carriers often hop as small polarons."}}, "run_times": {"this_property": ["r²SCAN+U single point with band energies, 5 runs (52 atoms, 72 k-points, spin-polarised): from 1.8 min (bands at 43 k-points) to 8.4 min (bands at 320 k-points) on 16 vCPUs (Intel Xeon), summing to 26 min.", "BoltzTraP2, band interpolation and Boltzmann transport (52 atoms, 10 bands, 401 irreducible k-points): 4 s on 4 vCPUs (AMD EPYC).", "Together these used 7.0 vCPU-hours."]}}